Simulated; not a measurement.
{"material": "P4/mmm TiAl(001) on Fd-3m Ti₂C(100)", "family": "joints between two conductors", "design": {"substrate": "Ti2C", "film": "TiAl", "fit": 1}, "method": "One abrupt interface between two stoichiometric slabs in vacuum, at 0 K, with the film strained to the substrate. Indices are on the axes of each space group's standard setting. Each crystal was relaxed beforehand in r²SCAN+rVV10 in VASP. The learned potential PET-MAD ranked its faces and endings, and with D3 chose the arrangement, and but for magnetic metals and some other magnets set the film's thinning and inner displacements and each slab's far face, which DFT holds as they are. r²SCAN+rVV10 in our DFT code (PAW, 480 eV, dipole correction) relaxed up to 6 Å on each side of the interface, and the same atoms of each slab alone, for up to three pairs of endings. The values are those of the pair with the highest work of separation less the cost of its two cuts, which is the potential's less what the bare slabs gain in DFT.", "check_against_measurements": {"summary": "The works were compared with published values for 30 pairs. The 6 pairs of solid elements, whose values rest on estimated surface energies, were 0.27 J/m² off (root mean square), but the 24 of a metal on a carbide, nitride or boride, mostly measured as liquid drops and then raised by 28% (the median by which the solid metals' calculated surface energies exceed their liquids' measured surface tensions), were 1.3 J/m² too high on average, and their differences hardly beat predicting none (1.15 against 1.26 J/m²). The work functions of 41 faces, nearly all of elements, were 0.31 eV off, and 0.11 eV too low on average. Works between other compounds, and the distance, are unchecked. About a fifth of the library was added after this comparison: most of its magnets, ordered alloys and semimetals, every crystal of over 24 atoms, and those with Pr, Nd or a noble gas.", "properties": {"work of separation": {"bar": "missed, with an error in a change of 1.18 J/m², against a bar of 0.45 and 1.44 for predicting no change", "least_change_taken_as_resolved": "1.45 J/m²"}, "contact potential": {"bar": "missed, with an error in a change of 0.41 eV, against a bar of 0.30 and 0.82 for predicting no change", "least_change_taken_as_resolved": "0.45 eV"}}}, "warnings": ["Nothing tests how far the two crystals would react in time, or whether this interface could be grown. Other faces, endings or oxygen contents can give very different values."], "substrate": {"formula": "Ti2C", "space_group": "Fd-3m", "lattice_lengths_A": [8.612, 8.612, 8.612], "face": "(100)", "cells_in_the_ending": 1, "outer_planes_before_relaxing": "Ti₄C₂, Ti₄C₂ at 2.2 Å", "on_the_relaxed_bare_face": "each element's outermost atom lies at a depth of 0.0 Å for C and 0.2 Å for Ti", "bare_work_function_eV": 3.85}, "film": {"formula": "TiAl", "space_group": "P4/mmm", "lattice_lengths_A": [2.806, 2.806, 4.061], "face": "(001)", "cells_in_the_ending": 1, "outer_planes_before_relaxing": "Ti, Al at 2.0 Å", "on_the_relaxed_bare_face": "each element's outermost atom lies at a depth of 0.0 Å for Ti and 2.0 Å for Al", "note": "The lattice lengths are the unstrained crystal's, and the bare levels the strained film's.", "bare_work_function_eV": 4.63}, "fit": "5 cells of TiAl(001) on 1 of Ti₂C(100), with [2-10] along [011], in 37.1 Å² and 66 atoms; the film is strained by −2.9% and −2.9% in the plane and +3.2% along its normal", "values": {"work_of_separation_J_per_m2": 3.54, "shortest_distance_across_A": 2.13, "contact_potential_eV": 0.78}, "standard_errors": {}, "definitions": {"work_of_separation_J_per_m2": "The energy to part the interface into two relaxed slabs, with the film still strained.", "shortest_distance_across_A": "The shortest distance between an atom of the substrate and one of the film.", "contact_potential_eV": "The film's work function less the substrate's, on the bare faces that join."}, "search": ["the learned potential PET-MAD, with D3's dispersion, relaxed 32 placings of 2 pairs of endings, and has a work of separation of 4.11 J/m² for this one", "Ti₂C ends, before relaxing and in one cell of its face, in Ti₄C₂, Ti₄C₂ at 2.2 Å", "TiAl ends, before relaxing and in one cell of its face, in Ti, Al at 2.0 Å"], "other_endings": ["in the same DFT with TiAl ending in Al, Ti at 2.0 Å, which ranks 0.78 J/m² behind: contact potential +0.48 eV and work of separation 2.80 J/m², with a bare work function of 4.33 eV for TiAl and Al–C nearest across (its joined cell's furthest atom, of Al, moved 0.21 Å)"], "bonding": "shortest distance across 2.13 Å (Ti–C, the film's atom first); contacts within 1.17 times their covalent radii and 0.7 Å of both atoms' shortest: Ti–C 8.1 per nm² at 2.13–2.46 Å, Ti–Ti 21.6 per nm² at 2.65–3.28 Å", "structure": {"cell_A": [[6.089, 0.0, 0.0], [0.0, 6.089, 0.0], [0.0, 0.0, 38.4]], "symbols": "Ti Ti C C Ti Ti Ti Ti C C Ti Ti Ti Ti C C Ti Ti Ti Ti C C Ti Ti Ti Ti C C Ti Ti Ti Ti C C Ti Ti Al Ti Al Ti Al Ti Al Ti Al Ti Al Ti Al Ti Al Ti Al Ti Al Ti Al Ti Al Ti Al Ti Al Ti Al Ti", "substrate_atoms": 36, "positions_from_the_learned_potential_A": [[6.09, 1.42, 7.76], [0.0, 4.67, 7.75], [4.57, 6.09, 7.53], [1.51, 6.09, 7.53], [3.04, 4.66, 7.68], [3.04, 1.43, 7.68], [1.58, 6.09, 9.74], [4.51, 0.0, 9.74], [3.04, 1.51, 9.74], [3.04, 4.58, 9.74], [4.49, 3.05, 9.75], [1.6, 3.04, 9.75], [3.04, 4.5, 11.83], [3.04, 1.6, 11.83], [1.52, 3.04, 11.85], [4.57, 3.04, 11.85], [6.09, 1.59, 11.9], [0.0, 4.5, 11.9], [4.64, 3.05, 13.95], [1.45, 3.05, 13.95], [0.0, 4.57, 13.99], [0.0, 1.52, 13.98], [1.46, 6.09, 14.02], [4.64, 6.09, 14.01], [0.01, 1.45, 16.06], [6.08, 4.65, 16.06], [4.56, 0.0, 16.11], [1.52, 6.07, 16.12], [3.05, 4.64, 16.22], [3.03, 1.46, 16.15], [1.64, 6.08, 18.22], [4.55, 0.12, 18.18], [3.02, 1.54, 18.26], [3.03, 4.58, 18.47], [4.4, 3.09, 18.21], [1.46, 2.94, 18.16], [4.83, 0.85, 30.87], [5.44, 2.67, 28.87], [4.84, 0.85, 26.77], [5.44, 2.68, 24.69], [4.79, 0.85, 22.62], [5.59, 2.63, 20.58], [6.05, 4.5, 30.87], [0.57, 0.24, 28.87], [6.05, 4.5, 26.77], [0.57, 0.24, 24.68], [6.05, 4.49, 22.62], [0.45, 0.25, 20.66], [2.4, 5.72, 30.87], [3.01, 1.46, 28.87], [2.4, 5.72, 26.77], [3.01, 1.46, 24.7], [2.4, 5.74, 22.6], [3.0, 1.49, 20.37], [3.62, 3.28, 30.87], [4.23, 5.11, 28.87], [3.62, 3.28, 26.77], [4.22, 5.11, 24.69], [3.62, 3.27, 22.6], [4.18, 5.0, 20.52], [1.18, 2.07, 30.87], [1.79, 3.89, 28.87], [1.18, 2.07, 26.77], [1.79, 3.89, 24.7], [1.22, 2.08, 22.62], [1.83, 4.04, 20.49]], "relaxed_positions_A": [[6.09, 1.42, 7.76], [0.0, 4.67, 7.75], [4.57, 6.09, 7.53], [1.51, 6.09, 7.53], [3.04, 4.66, 7.68], [3.04, 1.43, 7.68], [1.58, 6.09, 9.74], [4.51, 0.0, 9.74], [3.04, 1.51, 9.74], [3.04, 4.58, 9.74], [4.49, 3.05, 9.75], [1.6, 3.04, 9.75], [3.04, 4.5, 11.83], [3.04, 1.6, 11.83], [1.52, 3.04, 11.85], [4.57, 3.04, 11.85], [6.09, 1.59, 11.9], [0.0, 4.5, 11.9], [4.64, 3.04, 13.95], [1.44, 3.04, 13.95], [-0.0, 4.57, 13.99], [0.0, 1.51, 13.99], [1.45, 6.08, 14.04], [4.64, 6.08, 14.04], [0.0, 1.44, 16.07], [6.09, 4.64, 16.07], [4.56, -0.0, 16.13], [1.53, 6.08, 16.14], [3.05, 4.63, 16.28], [3.04, 1.46, 16.2], [1.63, 6.1, 18.25], [4.54, 0.09, 18.22], [3.03, 1.55, 18.32], [3.02, 4.58, 18.52], [4.43, 3.09, 18.28], [1.52, 2.98, 18.21], [4.83, 0.87, 30.99], [5.44, 2.69, 28.99], [4.83, 0.87, 26.89], [5.44, 2.7, 24.79], [4.78, 0.86, 22.74], [5.58, 2.65, 20.77], [6.05, 4.52, 30.99], [0.57, 0.26, 28.99], [6.05, 4.52, 26.89], [0.57, 0.25, 24.79], [6.05, 4.51, 22.75], [0.45, 0.26, 20.79], [2.4, 5.74, 30.99], [3.01, 1.48, 28.99], [2.4, 5.74, 26.89], [3.01, 1.48, 24.85], [2.4, 5.76, 22.72], [3.0, 1.51, 20.45], [3.61, 3.3, 30.99], [4.23, 5.13, 28.99], [3.62, 3.3, 26.89], [4.22, 5.13, 24.83], [3.61, 3.29, 22.71], [4.17, 5.01, 20.64], [1.18, 2.09, 30.99], [1.79, 3.91, 28.99], [1.18, 2.09, 26.89], [1.79, 3.91, 24.84], [1.23, 2.1, 22.73], [1.83, 4.07, 20.61]], "largest_force_eV_per_A": 0.035}, "run_times": ["structure search with the learned potential PET-MAD and D3 (66 atoms): 102 s on 16 vCPUs (AMD EPYC).", "r²SCAN+rVV10 relaxation of a slab in our DFT code, 5 runs (30 to 66 atoms): 29 to 124 s each on 16 vCPUs (AMD EPYC, Intel Xeon).", "r²SCAN+rVV10 single point of a slab in our DFT code, 5 runs (30 to 66 atoms): 18 to 109 s each on 16 vCPUs (AMD EPYC)."]}